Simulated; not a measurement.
{"formula": "Cs2RbAg2F7", "space_group": "I4/mmm", "property": "Bader charges", "method": {"name": "r²SCAN, with Bader's analysis of the density", "program": "our DFT code", "known_error": "In our tests on over 100 crystals, our DFT code's and VASP's mean charges of an element differed by 0.01 e in the median, and by about 0.3 e at most, in perchlorates, where our DFT code's match a calculation with all the electrons."}, "notes": ["Sites are numbered by element in the order of the structure's list, and are given only where an element's atoms differ by 0.05 e or more.", "A Bader charge is not an oxidation state: in a salt it's usually smaller, and in an alloy it also counts how the atoms share the space.", "Our own script averages the atoms' charges, and gives any maximum of the density on a bond between two like atoms of a non-metal or metalloid to those atoms.", "Electrons between the atoms, as in an electride, count as an atom's unless the density has a maximum there.", "The remaining notes are on the crystal's structure and ground state.", "Without a U, r²SCAN can turn an insulating oxide or halide with moments into a metal.", "r²SCAN can give a metal moments that are too large, or that the real one lacks, and can choose the wrong order."], "caution": "The crystal's structure or ground state is in some doubt; see the notes after the results.", "values": {"mean_charges_e": {"Cs": 0.91, "Rb": 0.91, "Ag": 1.2, "F": -0.73}, "charges_of_unlike_sites_e": {"F1": -0.67, "F2": -0.79, "F3": -0.72}, "mean_basin_volumes_Å3": {"Cs": 34.3, "Rb": 24.3, "Ag": 14.2, "F": 14.7}}, "structure": {"cell": {"a": 4.417, "c": 23.106}, "sites": [["Cs", "4e", 0, 0, 0.1828], ["Rb", "2a", 0, 0, 0], ["Ag", "4e", 0, 0, 0.4076], ["F", "2b", 0, 0, 0.5], ["F", "4e", 0, 0, 0.3128], ["F", "8g", 0, 0.5, 0.0893]], "relaxed_in": "r²SCAN", "starting_structure": "a calculated one from the Alexandria database"}, "ground_state": {"method": "r²SCAN", "program": "our DFT code", "energy_above_hull_meV_per_atom": 8, "magnetic_order": "antiferromagnetic", "kind_of_order_is_decided_in_this_method": false}, "notes_on_the_results": {"notes": ["The remaining notes are on the crystal's structure and ground state.", "The magnetic order is undecided, since the lowest states are too close to rank with confidence."]}, "run_times": {"this_property": ["Our DFT code, r²SCAN single point with Bader charges (12 atoms, 576 k-points, spin-polarised): 40 s on 16 vCPUs (Intel Xeon)."]}}